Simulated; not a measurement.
{"film": "amorphous Ga–Zn oxide (Ga:Zn = 1:1)", "defect": "none", "method": "Plane-wave PAW DFT in VASP 6.6.1, with the potentials In_d, Ga_d_GW, Zn, O and H, at 450 eV, in a periodic amorphous cell of about 72 metal atoms, made self-consistent at the one k-point (¼, ¼, ¼). Each run begins with a rough one in PBEsol, which in a charged cell gives a BRMIX warning, as it starts from neutral atoms. Every run is a single point at a structure that r²SCAN relaxed in our DFT code, in a cell that a learned potential had quenched. r²SCAN and LAK are meta-GGAs, and HSE06 is a screened hybrid. A quadrupole coupling, as NMR sees it, is C_Q = eQV_zz/h, where V_zz is the largest principal value in size of the electric field gradient at the nucleus, with the atoms at rest and no spin. η is that tensor's asymmetry, from 0 to 1, and near 1 the sign of C_Q means little. Q is 2.85783 for ²H, −25.58 for ¹⁷O, 772 for ¹¹⁵In, 107 for ⁷¹Ga and 122 for ⁶⁷Zn, in mb (Pyykkö, Mol. Phys. 116, 1328, 2018), the last good to 8%. The cores are frozen, so their polarisation is left out. Semicore r²SCAN frees the s and p shells under the metals' d shells, with their _sv_GW potentials at 520 eV. In, Ga and Zn count as bonded to O within 2.65, 2.35 and 2.5 Å, and to H within 2.45, 2.2 and 2.25, and H to O within 1.3.", "film's_making": "The film is modelled by 8 cubic, periodic and stoichiometric cells of 162 atoms, with no surface and no hydrogen of their own. A learned potential cooled each from a melt, at 10 K/ps from 1,900 to 700 K, at no pressure. r²SCAN relaxed the cells to zero pressure, though a cube keeps a shear stress of about 1 GPa, and aged them: it put a vacancy (neutral, and +2) or a proton at each O, or a hydride beside each metal atom, relaxed, undid that and relaxed again, and kept any form that was over 0.04 eV lower with no O–O or metal–metal bond. A wider search can still find lower ones. A sputtered or ALD film isn't made so, and its structure may differ.", "known_errors": "Against PySCF's r²SCAN with all electrons in 11 small molecules, the gradients at In, Ga and Zn were on average 10 to 12% too small with the usual potentials, and 2 to 4% with semicore ones, which free the next s and p shells. With either they were about 4% too small at O, and 3% too large at H. In four cells of amorphous InGaZnO₄, semicore potentials raised In's by 10%, Ga's by 9% and Zn's by 4%. No value here is corrected for that. In five defects' cells with the usual potentials, a cutoff of 600 eV or four k-points moved an element's in r²SCAN by under 1% on average. No larger cell was tried, and no second code has repeated a film.", "lab_check": "Against seven measured couplings of Zn, Ga and O in crystalline oxides and hydroxides, r²SCAN's median miss was 20%, which misses our bar of 15%, LAK's 20% and HSE06's 18%. r²SCAN's were 20 to 26% too small at three Ga, 43% at the one Zn, and up to 17% too large at three O. With semicore potentials, which we tried afterwards, its median miss was 18%. We found none at In or H, or in a film.", "series": "Quadrupole couplings: perfect cells of amorphous Ga–Zn oxide (Ga:Zn = 1:1)", "cell": {"name": "cell 5", "atoms": "Ga36 Zn36 O90", "side_Å": 12.7, "film's_density_g/cm³": 5.17}, "⁷¹Ga": {"columns": "the atom (and its neighbours), its shortest and longest bonds in Å, C_Q in MHz in r²SCAN, LAK, HSE06 and semicore r²SCAN, and η in r²SCAN", "rows": ["0 (4 O) 1.85 1.87 7.1 7.1 7.4 7.9 0.70", "1 (4 O) 1.79 1.98 -25.6 -25.6 -26.7 -28.2 0.80", "2 (4 O) 1.80 1.86 -9.7 -9.7 -10.2 -10.3 0.21", "3 (4 O) 1.81 1.89 11.2 11.2 11.6 12.2 0.77", "4 (4 O) 1.83 1.92 12.9 12.9 13.3 14.4 0.52", "5 (5 O) 1.95 2.02 16.7 16.8 17.2 18.4 0.11", "6 (4 O) 1.81 1.92 -23.4 -23.4 -24.3 -25.5 0.57", "7 (4 O) 1.84 1.89 35.3 35.3 36.4 38.6 0.17", "8 (4 O) 1.79 1.88 -19.2 -19.1 -20.2 -21.1 0.20", "9 (5 O) 1.85 2.18 -17.2 -17.5 -18.1 -19.2 0.46", "10 (5 O) 1.87 2.32 12.6 12.7 13.1 13.5 0.62", "11 (4 O) 1.82 1.92 12.7 12.7 13.3 14.0 0.63", "12 (4 O) 1.81 1.88 15.2 15.2 15.6 16.2 0.57", "13 (4 O) 1.81 1.91 -17.3 -17.4 -18.2 -19.1 0.84", "14 (4 O) 1.81 1.87 15.8 15.8 16.3 17.4 0.49", "15 (4 O) 1.82 1.88 -9.1 -9.1 -9.6 -10.2 0.53", "16 (5 O) 1.85 2.03 -15.0 -15.1 -15.5 -16.1 0.36", "17 (4 O) 1.83 1.96 -21.3 -21.2 -22.2 -23.6 0.88", "18 (4 O) 1.80 1.89 -18.7 -18.7 -19.4 -20.5 0.70", "19 (4 O) 1.81 1.95 25.8 25.9 26.9 28.2 0.24", "20 (4 O) 1.83 1.90 -8.0 -7.9 -8.3 -8.3 0.32", "21 (4 O) 1.81 1.88 -9.3 -9.4 -9.6 -10.3 0.33", "22 (4 O) 1.83 1.91 16.9 16.9 17.8 18.7 0.43", "23 (4 O) 1.79 1.87 -19.7 -19.7 -20.5 -21.5 0.28", "24 (4 O) 1.82 1.88 8.2 8.2 8.6 8.8 0.58", "25 (4 O) 1.82 1.88 9.4 9.3 9.7 10.4 0.76", "26 (4 O) 1.82 1.89 14.4 14.5 14.9 15.8 0.64", "27 (4 O) 1.81 1.89 -14.6 -14.6 -15.4 -16.1 0.82", "28 (4 O) 1.81 1.95 -17.8 -17.8 -18.6 -19.0 0.64", "29 (4 O) 1.83 1.92 24.0 24.0 25.0 25.7 0.37", "30 (4 O) 1.83 1.85 -11.1 -11.1 -11.6 -12.3 0.39", "31 (4 O) 1.84 1.88 17.5 17.5 18.2 19.3 0.20", "32 (4 O) 1.82 1.90 10.9 11.0 11.2 11.5 0.68", "33 (4 O) 1.83 1.89 22.9 22.8 23.9 24.6 0.47", "34 (4 O) 1.80 1.90 15.8 15.9 16.3 17.5 0.66", "35 (4 O) 1.86 1.89 12.5 12.4 12.9 14.1 0.97"], "mean_size_of_C_Q_MHz": {"all": {"r²SCAN": 16.0, "LAK": 16.0, "HSE06": 16.6, "semicore r²SCAN": 17.5}, "the 32 with 4 O": {"r²SCAN": 16.0, "LAK": 16.0, "HSE06": 16.7, "semicore r²SCAN": 17.5}, "the 4 with 5 O": {"r²SCAN": 15.4, "LAK": 15.5, "HSE06": 16.0, "semicore r²SCAN": 16.8}}}, "⁶⁷Zn": {"columns": "the atom (and its neighbours), its shortest and longest bonds in Å, C_Q in MHz in r²SCAN, LAK, HSE06 and semicore r²SCAN, and η in r²SCAN", "rows": ["36 (4 O) 1.92 2.22 27.6 28.1 28.2 28.8 0.29", "37 (4 O) 1.94 2.03 -16.7 17.1 -17.3 -17.4 0.99", "38 (4 O) 1.94 2.05 7.0 7.2 7.1 -7.8 0.86", "39 (5 O) 1.93 2.29 -21.5 -21.9 -22.2 -22.8 0.94", "40 (4 O) 1.95 2.03 20.5 20.9 20.7 21.8 0.68", "41 (4 O) 1.90 2.21 -22.7 -23.1 -23.5 -23.6 0.88", "42 (5 O) 1.90 2.40 27.6 28.1 28.2 27.9 0.26", "43 (4 O) 1.95 2.05 14.1 14.2 14.2 14.6 0.17", "44 (4 O) 1.92 1.99 20.2 20.5 20.5 21.3 0.81", "45 (4 O) 1.87 1.98 26.8 27.2 27.3 26.4 0.69", "46 (3 O) 1.86 1.93 52.4 53.2 53.1 54.3 0.41", "47 (4 O) 1.94 2.02 23.9 24.3 24.2 24.7 0.36", "48 (4 O) 1.95 2.05 14.7 14.9 15.3 15.8 0.79", "49 (5 O) 2.02 2.22 11.1 11.5 11.5 11.4 0.52", "50 (6 O) 1.92 2.48 -28.1 -28.7 -29.0 -28.5 0.27", "51 (4 O) 1.91 2.07 -22.7 -23.0 -24.0 -23.1 0.63", "52 (4 O) 1.96 2.05 -12.9 -13.2 -13.2 -14.6 0.39", "53 (3 O) 1.86 1.99 40.6 41.1 41.4 42.8 0.84", "54 (4 O) 1.90 2.16 30.3 30.9 30.8 31.6 0.29", "55 (4 O) 1.88 2.13 30.8 31.4 31.3 30.8 0.72", "56 (4 O) 1.91 2.06 14.7 14.9 -15.1 15.3 0.98", "57 (4 O) 1.92 2.13 13.4 13.6 -13.9 -13.9 0.99", "58 (5 O) 1.93 2.28 20.1 20.7 20.5 20.8 0.51", "59 (5 O) 1.98 2.35 -22.8 -23.2 -23.5 -23.1 0.28", "60 (4 O) 1.88 2.11 22.1 22.5 22.6 22.4 0.75", "61 (4 O) 1.91 2.09 22.7 23.0 23.0 24.0 0.34", "62 (4 O) 1.94 2.02 16.3 16.5 16.5 17.7 0.63", "63 (4 O) 1.92 2.22 29.4 30.1 30.2 30.3 0.28", "64 (4 O) 1.95 2.01 32.4 33.0 32.8 33.8 0.44", "65 (5 O) 2.00 2.13 24.9 25.5 25.0 26.2 0.46", "66 (4 O) 1.97 1.98 6.6 6.8 6.8 6.8 0.55", "67 (4 O) 1.90 2.03 26.1 26.5 26.4 27.4 0.38", "68 (4 O) 1.93 2.09 21.3 21.9 21.9 21.9 0.35", "69 (4 O) 1.91 2.11 33.3 33.7 33.5 34.7 0.46", "70 (3 O) 1.90 1.94 49.3 50.2 49.8 51.7 0.20", "71 (4 O) 1.94 2.06 -18.3 -18.6 -19.1 -20.0 0.98"], "mean_size_of_C_Q_MHz": {"all": {"r²SCAN": 23.5, "LAK": 23.9, "HSE06": 24.0, "semicore r²SCAN": 24.5}, "the 3 with 3 O": {"r²SCAN": 47.4, "LAK": 48.2, "HSE06": 48.1, "semicore r²SCAN": 49.6}, "the 26 with 4 O": {"r²SCAN": 21.1, "LAK": 21.4, "HSE06": 21.5, "semicore r²SCAN": 22.0}, "the 6 with 5 O": {"r²SCAN": 21.3, "LAK": 21.8, "HSE06": 21.8, "semicore r²SCAN": 22.0}}}, "¹⁷O": {"columns": "the atom (and its neighbours), its shortest and longest bonds in Å, C_Q in MHz in r²SCAN, LAK, HSE06 and semicore r²SCAN, and η in r²SCAN", "rows": ["72 (Ga2Zn) 1.85 1.99 5.06 4.71 5.23 5.07 0.58", "73 (GaZn3) 1.88 2.27 -3.76 -3.57 -3.86 -3.76 0.17", "74 (GaZn3) 1.93 2.00 3.30 3.13 3.39 3.29 0.58", "75 (GaZn2) 1.82 1.95 3.96 3.64 4.11 3.97 0.06", "76 (GaZn2) 1.81 1.96 4.24 3.89 4.42 4.25 0.79", "77 (Ga2Zn) 1.83 1.99 4.66 4.29 4.85 4.68 0.43", "78 (Ga2Zn) 1.84 2.03 4.33 4.05 4.48 4.34 0.01", "79 (Ga3) 1.88 1.97 5.87 5.58 6.00 5.88 0.22", "80 (Ga2Zn) 1.82 1.91 5.10 4.70 5.29 5.12 0.27", "81 (Ga3) 1.85 1.87 5.40 5.06 5.63 5.42 0.34", "82 (GaZn2) 1.82 1.92 5.27 4.89 5.43 5.27 0.53", "83 (Ga3) 1.85 1.98 5.32 5.10 5.47 5.34 0.31", "84 (Ga2Zn) 1.83 2.03 -2.99 -2.78 -3.14 -3.01 0.31", "85 (Ga2Zn) 1.81 1.96 4.81 4.54 4.99 4.82 0.28", "86 (Ga3) 1.89 1.91 5.17 4.78 5.40 5.18 0.35", "87 (Ga2Zn) 1.79 2.01 4.59 4.24 4.75 4.61 0.61", "88 (GaZn2) 1.81 1.98 5.26 4.87 5.43 5.26 0.13", "89 (GaZn3) 1.87 2.21 -3.17 -3.07 -3.26 -3.17 0.53", "90 (Ga2Zn) 1.81 1.95 4.76 4.54 4.85 4.76 0.52", "91 (Ga2Zn2) 1.89 2.16 -3.59 -3.40 -3.74 -3.61 0.45", "92 (Ga2Zn) 1.81 2.08 5.44 5.02 5.64 5.46 0.56", "93 (Zn3) 1.90 1.95 2.61 2.48 2.69 2.60 0.66", "94 (Ga2Zn2) 1.88 2.32 2.60 2.54 2.64 2.59 0.95", "95 (Ga2Zn) 1.87 1.97 5.32 4.91 5.56 5.33 0.15", "96 (GaZn2) 1.81 1.95 4.89 4.50 5.07 4.89 0.48", "97 (GaZn2) 1.80 1.93 5.46 5.02 5.69 5.47 0.25", "98 (Ga2Zn) 1.84 1.97 4.88 4.47 5.11 4.88 0.13", "99 (Ga2Zn) 1.88 1.94 4.90 4.58 5.07 4.90 0.29", "100 (Ga2Zn) 1.81 1.97 3.98 3.68 4.12 3.99 0.37", "101 (Ga2Zn) 1.84 1.91 5.97 5.62 6.12 5.99 0.12", "102 (Ga3) 1.87 1.95 5.69 5.38 5.87 5.70 0.58", "103 (GaZn3) 1.84 2.17 3.23 3.12 3.30 3.22 0.69", "104 (Ga2Zn2) 1.86 2.28 3.59 3.43 3.68 3.59 0.93", "105 (GaZn2) 1.84 1.95 5.34 4.97 5.49 5.34 0.81", "106 (GaZn2) 1.84 1.96 5.92 5.49 6.14 5.92 0.27", "107 (Ga2Zn) 1.84 1.95 6.51 6.15 6.67 6.52 0.24", "108 (GaZn2) 1.86 1.92 4.73 4.39 4.92 4.74 0.69", "109 (GaZn3) 1.90 2.05 1.24 1.21 1.23 1.25 0.58", "110 (GaZn2) 1.84 1.99 4.52 4.23 4.64 4.51 0.37", "111 (Ga2Zn2) 1.86 2.48 3.57 3.42 3.67 3.57 0.91", "112 (GaZn3) 1.80 2.22 -3.16 -2.93 -3.35 -3.18 0.39", "113 (GaZn3) 1.85 2.29 -3.37 -3.20 -3.52 -3.37 0.83", "114 (GaZn2) 1.82 1.94 5.03 4.63 5.22 5.03 0.15", "115 (Ga2Zn) 1.81 2.03 5.23 4.87 5.40 5.24 0.71", "116 (Ga2Zn) 1.84 1.97 4.89 4.54 5.09 4.90 0.14", "117 (Ga2Zn2) 1.92 2.35 -2.17 -2.00 -2.28 -2.18 0.57", "118 (Ga3Zn) 1.85 2.18 3.16 2.98 3.28 3.17 0.37", "119 (GaZn2) 1.82 1.94 5.31 4.98 5.46 5.31 0.61", "120 (Ga2Zn) 1.83 1.98 5.32 4.93 5.51 5.34 0.42", "121 (GaZn2) 1.83 1.96 -4.94 -4.70 -5.11 -4.95 0.97", "122 (GaZn2) 1.82 1.95 4.96 4.49 5.20 4.97 0.51", "123 (GaZn3) 1.82 2.13 1.05 0.97 1.15 1.06 0.93", "124 (GaZn3) 1.82 2.11 -2.58 -2.48 -2.66 -2.59 0.69", "125 (GaZn3) 1.86 2.09 3.78 3.51 3.95 3.77 0.32", "126 (Ga2Zn) 1.81 1.93 5.53 5.20 5.69 5.54 0.40", "127 (Ga2Zn) 1.83 1.93 5.52 5.17 5.70 5.54 0.34", "128 (Ga2Zn) 1.80 1.96 4.92 4.56 5.11 4.94 0.62", "129 (GaZn3) 1.92 2.09 -2.50 -2.42 -2.60 -2.51 0.45", "130 (GaZn2) 1.87 1.99 -4.35 -4.13 -4.51 -4.37 0.33", "131 (GaZn2) 1.82 1.93 -3.87 -3.64 -4.03 -3.88 0.94", "132 (Ga2Zn) 1.79 2.11 5.69 5.33 5.87 5.70 0.19", "133 (GaZn2) 1.84 1.96 4.91 4.63 5.03 4.92 0.49", "134 (Ga2Zn) 1.84 2.02 5.41 5.07 5.60 5.42 0.35", "135 (Ga2Zn2) 1.85 2.40 3.94 3.77 -4.06 3.94 0.98", "136 (Ga2Zn) 1.82 2.05 5.46 5.04 5.65 5.46 0.23", "137 (Ga2Zn2) 1.88 2.26 4.15 3.91 4.31 4.16 0.09", "138 (Ga2Zn) 1.83 1.94 5.36 4.88 5.58 5.37 0.14", "139 (Ga3Zn) 1.92 2.22 3.70 3.55 3.81 3.70 0.74", "140 (Zn4) 1.88 2.02 3.48 3.26 3.58 3.47 0.28", "141 (GaZn2) 1.85 2.02 2.80 2.63 2.90 2.79 0.55", "142 (GaZn2) 1.79 2.06 -4.66 -4.31 -4.87 -4.67 0.72", "143 (Ga2Zn) 1.84 1.96 4.33 4.03 4.51 4.35 0.66", "144 (Ga2Zn) 1.85 2.00 -3.97 -3.79 -4.11 -3.99 0.98", "145 (Ga2Zn) 1.82 1.93 4.75 4.40 4.97 4.76 0.95", "146 (GaZn2) 1.81 1.98 4.70 4.36 4.85 4.70 0.69", "147 (Ga2Zn2) 1.90 2.06 -2.43 -2.29 -2.56 -2.43 0.54", "148 (Ga2Zn) 1.83 2.05 6.44 6.04 6.62 6.45 0.32", "149 (Ga2Zn) 1.83 1.97 5.30 4.88 5.52 5.32 0.62", "150 (GaZn3) 1.88 2.22 -3.51 -3.38 -3.64 -3.51 0.91", "151 (Ga2Zn2) 1.86 2.21 2.70 2.63 2.79 2.71 0.41", "152 (Ga2Zn) 1.84 2.00 4.32 4.01 4.50 4.33 0.41", "153 (GaZn3) 1.87 2.13 -3.79 -3.59 -3.94 -3.79 0.89", "154 (Ga2Zn) 1.83 1.95 5.71 5.32 5.90 5.72 0.57", "155 (Ga2Zn) 1.86 1.96 3.28 3.05 3.43 3.29 0.93", "156 (GaZn3) 1.87 2.03 -1.15 -1.11 -1.26 -1.18 0.89", "157 (Ga3) 1.89 1.89 4.73 4.43 4.90 4.74 0.26", "158 (GaZn3) 1.85 2.11 2.60 2.39 2.71 2.60 0.65", "159 (GaZn2) 1.82 1.95 4.46 4.16 4.60 4.47 0.54", "160 (Ga2Zn) 1.83 2.05 5.80 5.44 5.97 5.81 0.65", "161 (Ga2Zn) 1.83 2.00 5.46 5.12 5.61 5.47 0.51"], "mean_size_of_C_Q_MHz": {"all": {"r²SCAN": 4.35, "LAK": 4.07, "HSE06": 4.51, "semicore r²SCAN": 4.36}, "the 63 with 3 metals": {"r²SCAN": 4.93, "LAK": 4.59, "HSE06": 5.1, "semicore r²SCAN": 4.94}, "the 27 with 4 metals": {"r²SCAN": 3.01, "LAK": 2.86, "HSE06": 3.12, "semicore r²SCAN": 3.01}}}, "run_times": ["r²SCAN ground state, with core levels and field gradients, in VASP (162 atoms): 818 s on 16 vCPUs (AMD EPYC).", "LAK ground state, with core levels and field gradients, in VASP (162 atoms): 539 s on 16 vCPUs (Intel Xeon).", "HSE06 ground state, with core levels and field gradients, in VASP (162 atoms): 2,581 s on 16 vCPUs (Intel Xeon).", "semicore r²SCAN ground state, with core levels and field gradients, in VASP (162 atoms): 1,641 s on 16 vCPUs (Intel Xeon)."]}